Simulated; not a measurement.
{"formula": "NdAlO3", "space_group": "Pm-3m", "property": "relaxed structure and formation energy", "method": {"name": "r²SCAN", "program": "our DFT code", "known_error": "On compounds of trivalent lanthanides with 4f in the core in our tests, it missed measured volumes by 1.5% and five formation enthalpies by 0.1 eV per atom on average. Its competing phases and elements may have used any of our builds. Put on one zero, their energies agreed within 0.13 meV per atom in nine of ten, but about one magnetic run in fifty ended in another state."}, "notes": ["A learned potential took the relaxation's first steps, and DFT finished it. No distortion of lower symmetry was looked for, except any that an order of spins or orbitals brings, so the crystal may be unstable against one.", "The hull is built from a list of measured and predicted phases of these elements, in the same method. Most of those were relaxed by a learned potential and then loosely by DFT, which in a few left the potential's cell as it was.", "The formation energy is relative to double hcp Nd, fcc Al and O₂ molecules.", "A real form can lie above another if it is made at high pressure or temperature. DFT can also misrank two forms, as r²SCAN puts rutile above anatase, and hcp Co above bcc.", "Nd is calculated as trivalent, with its 4f electrons held in the core, so their moment and levels are left out. Its PAW file is pslibrary's, regenerated with an added f projector that was set by agreement with VASP.", "Holding 4f in the core leaves false steps in formation energy from one lanthanide to the next. In our tests against measurement, and relative to La₂O₃, the sesquioxides in plain r²SCAN are bound too weakly by 0.4 eV for each Pr, 0.25 for Nd and 0.1 for Sm, and too strongly by up to 0.1 for Tb to Er and 0.2 for Tm. Gd's and Lu's, with 4f in the valence, are 0.15 and 0.2 too weak on that scale. The steps are smaller in alloys. The energy above the hull mostly cancels these steps. A frozen 4f shell overstates the lanthanides' contraction. In our r²SCAN tests against measured cells, insulators' volumes were typically 2% too large with Pr or Nd and 1 to 2% too small with Dy to Tm, against 0.5% too large with Y, La or Lu.", "The gap in r²SCAN is usually too narrow, but the 4f levels that are left out, above all Pr's and Tb's, can really lie inside a wide gap, and make the real one narrower still."], "structure": {"cell": {"a": 3.746}, "sites": [["Nd", "1a", 0, 0, 0], ["Al", "1b", 0.5, 0.5, 0.5], ["O", "3c", 0, 0.5, 0.5]], "relaxed_in": "r²SCAN", "before_relaxation": {"source": "a calculated one from the Materials Project", "space_group": "Pm-3m", "cell": {"a": 3.735}, "sites": [["Nd", "1a", 0, 0, 0], ["Al", "1b", 0.5, 0.5, 0.5], ["O", "3c", 0, 0.5, 0.5]]}}, "values": {"formation_energy_eV_per_atom": -3.557, "energy_above_hull_meV_per_atom": 21, "band_gap_eV": 3.39, "gap_is_direct": false, "least_direct_gap_eV": 3.81, "density_g_per_cm3": 6.93, "volume_Å3_per_atom": 10.51, "magnetic_order_without_4f_moments": "none", "dimensions_of_bonding": 3, "is_polar": false, "nearest_neighbours_Å": {"Al–O": 1.87, "Nd–O": 2.65}, "neighbours": {"Nd": "12 O at 2.65 Å [NdO₁₂ cuboctahedron]", "Al": "6 O at 1.87 Å [AlO₆ octahedron]", "O": "2 Al at 1.87 Å (180° apart) and 4 Nd at 2.65 Å"}, "shortest_distances_of_other_pairs_Å": {"Nd–Al": 3.24, "Nd–Nd": 3.75, "Al–Al": 3.75}, "lowest_mixture_of_other_formulas": [{"formula": "Nd4Al2O9", "space_group": "P2_1/c", "share_of_atoms": 0.75, "formation_energy_eV_per_atom": -3.568, "structure_is_from": "the Materials Project"}, {"formula": "Al2O3", "space_group": "R-3c", "share_of_atoms": 0.25, "formation_energy_eV_per_atom": -3.308, "structure_is_from": "the Materials Project"}], "energy_above_that_mixture_meV_per_atom": -54}, "measured": ["The measured melting point is 2373 K, by differential thermal analysis (Szysiak et al., arXiv:1103.0180, 2011).", "Measured on NdAlO3 (perovskite, R-3c): density 6.89 g/cm³ (from unit-cell volume).", "Measured on NdAlO3 (R-3c): density 7030 kg/m³.", "Measured on NdAlO3 (perovskite, R-3c): formation enthalpy -1794.1 kJ/mol (298 K).", "Measured on NdAlO3 (perovskite, R-3c): formation enthalpy -1794.1 kJ/mol, or -3.7189 eV/atom (298 K).", "Measured on NdAlO3 (R-3c): volume 10.69 Å³/atom (diffraction)."], "notes_on_the_results": {"notes": ["Through its 12 O, Nd shares faces with 6 Nd and 8 Al, and corners with 12 Nd. Through its 6 O, Al shares faces with 8 Nd, and corners with 6 Al (Al–O–Al 180°).", "The crystal lies 21 meV per atom above another structure of this formula, one from the Materials Project in space group R-3c. That structure has a formation energy of −3.577 eV per atom and 10.6 Å³ per atom, and is listed with 10 atoms in its primitive cell. On its own mesh of k-points, that structure's gap is 4.8 eV in r²SCAN. The Materials Project or the COD lists a sample in that space group.", "The relaxed crystal is itself among the listed phases, one from the Materials Project, and the Materials Project or the COD lists a sample in its space group.", "No moments survive from a start with parallel spins.", "The band gap is indirect, from R to Γ. The least direct gap lies at Γ."]}, "run_times": {"relaxation_and_ground_state": ["The learned potential PET-OMat, first guess at the structure, which DFT may not use (5 atoms): 10 s on 4 vCPUs (AMD EPYC).", "Our DFT code, r²SCAN single point, 2 runs (5 atoms): 6 s (256 k-points, spin-polarised) and 6 s (686 k-points) on 4 vCPUs (AMD EPYC).", "Our DFT code, r²SCAN relaxation (5 atoms, 256 k-points, 6 steps): 6 s on 4 vCPUs (AMD EPYC).", "Our DFT code, r²SCAN single point with band energies, 3 runs (5 atoms, 256 k-points): from 5 s (bands at 10 k-points) to 6 s (bands at 16 k-points) on 4 vCPUs (AMD EPYC), summing to 17 s.", "Together these used 3.0 vCPU-minutes."]}}